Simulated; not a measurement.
{"film": "amorphous In–Ga–Zn oxide (In:Ga:Zn = 1:2:1)", "defect": "one added H", "method": "Plane-wave PAW DFT in VASP 6.6.1, with the potentials In_d, Ga_d_GW, Zn, O and H, at 450 eV, in a periodic amorphous cell of about 72 metal atoms, made self-consistent at the one k-point (¼, ¼, ¼). Each run begins with a rough one in PBEsol, which in a charged cell gives a BRMIX warning, as it starts from neutral atoms. Every run is a single point at a structure that r²SCAN relaxed in our DFT code, in a cell that a learned potential had quenched. A defect's structure is a minimum from a search about one site. It needn't be the lowest there, nor its charge the stable one. The cell has one defect for about 100 O, and a uniform background cancels any charge. Its O are matched to the perfect film's by the least movement, which also names any vacant site, and a distance from the defect is from the nearest of that site and its H. r²SCAN and LAK are meta-GGAs, and HSE06 is a screened hybrid. A quadrupole coupling, as NMR sees it, is C_Q = eQV_zz/h, where V_zz is the largest principal value in size of the electric field gradient at the nucleus, with the atoms at rest and no spin. η is that tensor's asymmetry, from 0 to 1, and near 1 the sign of C_Q means little. Q is 2.85783 for ²H, −25.58 for ¹⁷O, 772 for ¹¹⁵In, 107 for ⁷¹Ga and 122 for ⁶⁷Zn, in mb (Pyykkö, Mol. Phys. 116, 1328, 2018), the last good to 8%. The cores are frozen, so their polarisation is left out. The atoms described are any H, any hydroxyl's O, the nearest metal to any H on metal and, where electrons are trapped, the nearby metal or pair of metals whose spheres gain most s electrons in r²SCAN. Beside an H, those must also match the metals that hold the electrons in our DFT code. If that leaves no O or no metal, the most changed one is added, which is that within 4 Å whose 1s level the defect moves most, up or down. In, Ga and Zn count as bonded to O within 2.65, 2.35 and 2.5 Å, and to H within 2.45, 2.2 and 2.25, and H to O within 1.3.", "film's_making": "The film is modelled by 8 cubic, periodic and stoichiometric cells of 171 atoms, with no surface and no hydrogen of their own. A learned potential cooled each from a melt, at 10 K/ps from 1,900 to 700 K, at no pressure. r²SCAN relaxed the cells to zero pressure, though a cube keeps a shear stress of about 1 GPa, and aged them: it put a vacancy (neutral, and +2) or a proton at each O, or a hydride beside each metal atom, relaxed, undid that and relaxed again, and kept any form that was over 0.04 eV lower with no O–O or metal–metal bond. A wider search can still find lower ones. A sputtered or ALD film isn't made so, and its structure may differ.", "known_errors": "Against PySCF's r²SCAN with all electrons in 11 small molecules, the gradients at In, Ga and Zn were on average 10 to 12% too small with the usual potentials, and 2 to 4% with semicore ones, which free the next s and p shells. With either they were about 4% too small at O, and 3% too large at H. In four cells of amorphous InGaZnO₄, semicore potentials raised In's by 10%, Ga's by 9% and Zn's by 4%. No value here is corrected for that. In five defects' cells with the usual potentials, a cutoff of 600 eV or four k-points moved an element's in r²SCAN by under 1% on average. No larger cell was tried, and no second code has repeated a film.", "lab_check": "Against seven measured couplings of Zn, Ga and O in crystalline oxides and hydroxides, r²SCAN's median miss was 20%, which misses our bar of 15%, LAK's 20% and HSE06's 18%. r²SCAN's were 20 to 26% too small at three Ga, 43% at the one Zn, and up to 17% too large at three O. With semicore potentials, which we tried afterwards, its median miss was 18%. We found none at In or H, or in a film.", "series": "Quadrupole couplings: added H atoms in amorphous In–Ga–Zn oxide (In:Ga:Zn = 1:2:1)", "cell": {"name": "cell 1, site 142", "atoms_with_no_defect": "In18 Ga36 Zn18 O99", "side_Å": 12.86, "film's_density_g/cm³": 5.66}, "charge": "+1", "hydrogen_is": "a hydroxyl", "atoms_within_4_Å_of_the_defect_or_described_below,_by_their_numbers_in_this_cell,_xyz_in_Å": "H 171: 0.00 0.00 0.00; O 95: -0.76 0.37 0.48; O 166: 1.47 -1.21 -0.44; Zn 58: -1.78 0.91 -1.18; O 78: -0.13 1.27 -2.04; Ga 33: 0.99 -1.92 1.22; In 8: -0.19 1.19 2.45; Zn 54: -2.10 -1.07 1.45; O 142: 1.20 -0.49 2.46; O 94: -0.72 -2.32 1.49; Ga 49: 1.29 2.27 -1.51; O 91: 2.55 1.86 -0.14; In 6: 3.21 -0.06 0.14; Ga 27: 1.26 -2.15 -2.12; O 134: 0.49 2.99 1.63; O 108: -2.28 0.53 2.57; O 123: -2.75 -0.64 -2.04; Zn 55: 0.11 0.37 -3.73; O 141: 1.53 -0.88 -3.38; O 107: -3.59 1.33 -0.31; O 146: -0.33 -3.03 -2.37; Ga 23: -0.90 3.73 0.58; O 125: 0.40 3.84 -0.95", "about_this_form": ["The film doesn't go back once this defect is undone, so its changes include a lasting rearrangement."], "nuclei": [{"nucleus": "²H of atom 171", "is": "a hydroxyl's H", "neighbours_(and_how_many_O_each_metal_has)": "nearest O at 0.978 and 1.95 Å; its O has Zn at 2.02 Å (5 O), Zn at 2.19 Å (4 O), In at 2.21 Å (5 O)", "C_Q_MHz": {"r²SCAN": 0.252, "LAK": 0.251, "HSE06": 0.254}, "η": {"r²SCAN": 0.05, "LAK": 0.05, "HSE06": 0.05}}, {"nucleus": "¹⁷O of atom 95", "is": "a hydroxyl's O", "neighbours_(and_how_many_O_each_metal_has)": "Zn at 2.02 Å (5 O), Zn at 2.19 Å (4 O), In at 2.21 Å (5 O); H at 0.978 Å", "from_the_defect_Å": 0.98, "in_the_perfect_film": "Ga at 2.00 Å (5 O), Zn at 2.09 Å (4 O), Ga at 2.10 Å (5 O), In at 2.10 Å (5 O)", "moved_from_there_Å": 1.4, "in_the_perfect_film_in_r²SCAN": {"C_Q_MHz": 2.47, "η": 0.99}, "C_Q_MHz": {"r²SCAN": -5.42, "LAK": -5.71, "HSE06": -5.48}, "η": {"r²SCAN": 0.73, "LAK": 0.66, "HSE06": 0.75}}, {"nucleus": "⁷¹Ga of atom 49", "is": "the most changed metal within 4 Å", "neighbours": "O at 1.81, 1.85, 1.89 and 1.90 Å; nearest metal Zn at 3.04 Å", "from_the_defect_Å": 3.02, "in_the_perfect_film": "O at 1.91, 1.92, 1.92, 1.94 and 2.10 Å; nearest metal Zn at 2.95 Å", "moved_from_there_Å": 0.44, "in_the_perfect_film_in_r²SCAN": {"C_Q_MHz": 22.6, "η": 0.39}, "C_Q_MHz": {"r²SCAN": 22.9, "LAK": 22.8, "HSE06": 23.6}, "η": {"r²SCAN": 0.29, "LAK": 0.28, "HSE06": 0.29}}], "other_atoms_within_4_Å": {"columns": "the atom (and its neighbours), its distance from the defect in Å, C_Q in MHz in the perfect film in r²SCAN, the same here in r²SCAN, LAK and HSE06, and η here in r²SCAN", "rows": ["O 166 (InGa2) 1.95 4.78 4.29 4.06 4.46 0.72", "Zn 58 (5 O, was 4 O) 2.32 50.7 22.4 22.8 -22.8 0.97", "O 78 (GaZn2, was GaZn3) 2.41 1.37 4.59 4.29 4.74 0.58", "Ga 33 (4 O) 2.49 17.8 19.7 19.6 20.3 0.63", "In 8 (5 O) 2.73 -302 180 178 187 0.68", "Zn 54 (4 O, was 5 O) 2.77 31.9 34.1 34.9 34.7 0.39", "O 142 (InGa2) 2.78 5.00 4.68 4.29 4.95 0.33", "O 94 (InGaZn) 2.85 6.06 5.53 5.06 5.75 0.41", "O 91 (InGa2) 3.16 5.78 6.13 5.81 6.32 0.17", "In 6 (5 O) 3.21 207 -175 -173 -185 0.94", "Ga 27 (4 O) 3.27 16.7 16.1 16.0 16.9 0.83", "O 134 (InGa2, was InGa2Zn) 3.45 -3.27 6.45 6.11 6.64 0.34", "O 108 (In2GaZn) 3.48 -2.52 1.32 1.32 1.36 0.77", "O 123 (GaZn3) 3.48 -2.49 1.39 1.34 1.45 0.60", "Zn 55 (4 O) 3.75 17.0 18.5 18.7 18.9 0.51", "O 141 (InGaZn) 3.82 4.96 5.07 4.68 5.27 0.52", "O 107 (Ga2Zn2, was GaZn3) 3.84 -2.44 2.31 2.20 2.41 0.96", "O 146 (GaZn2) 3.86 5.72 5.64 5.19 5.82 0.43", "Ga 23 (5 O) 3.88 14.3 10.7 10.7 11.0 0.54", "O 125 (Ga3, was Ga3Zn) 3.97 3.75 6.04 5.85 6.15 0.12"]}, "run_times": ["r²SCAN ground state, with core levels and field gradients, in VASP, 2 runs (171 to 172 atoms): 694 to 1,080 s each on 16 vCPUs (AMD EPYC, Intel Xeon).", "LAK ground state, with core levels and field gradients, in VASP (172 atoms): 846 s on 16 vCPUs (AMD EPYC).", "HSE06 ground state, with core levels and field gradients, in VASP (172 atoms): 3,314 s on 16 vCPUs (Intel Xeon)."]}